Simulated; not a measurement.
{"formula": "Al2SiO4F2", "space_group": "Pnma", "property": "surface energy and band edges", "of": {"face": "(1 0 0)", "termination": "half a plane of O2F4, with 2 Al at 1.07 Å beneath it as cut"}, "method": {"name": "r²SCAN on a slab, with HSE06 for the band edges that are marked so", "program": "dft", "known_error": "In our tests on ten faces, ionisation energies were on average 0.4 eV off in HSE06 and 0.8 in r²SCAN, and up to 1.1 and 1.7 too low (MgO), and seven faces' affinities 0.3 and 0.4 eV off on average, and up to 0.9 and 1.2; the surface energy is untested."}, "notes": ["The band edges are the crystal's own, and leave out the face's states in the gap.", "The cut leaves half of one plane on each side, and a face that ends in a whole plane can have very different values.", "The cut breaks 10.2 Al–F (1.79 to 1.80 Å) and 5.1 Si–O (1.65 Å) bonds per nm², for the two new faces together.", "The slab is bare and stoichiometric. A learned potential (PET-OMat) chose its cut and starting positions, from which r²SCAN relaxed it, with its middle held. A reconstruction may have been missed.", "The remaining notes are on the crystal's structure and ground state.", "The gap in r²SCAN is typically 20 to 30% too narrow, by our tests."], "caution": "Some of these results are doubtful; see the notes after them.", "values": {"surface_energy_J_per_m2": 1.77, "ionisation_energy_eV": 10.41, "electron_affinity_eV": 3.48, "ionisation_energy_hse06_eV": 11.33, "electron_affinity_hse06_eV": 3.24, "gap_at_face_eV": 5.0, "filled_surface_states_above_valence_top_eV": 1.47, "empty_surface_states_below_conduction_bottom_eV": 0.46, "tensile_surface_stress_averaged_over_directions_N_per_m": 0.2, "outer_atoms_move_out_from_slab_middle_A": {"F": {"least": -0.15, "greatest": 0.29}, "O": -0.1}}, "structure": {"cell": {"a": 8.796, "b": 8.392, "c": 4.652}, "sites": [["Al", "8d", 0.1306, 0.0829, 0.0966], ["Si", "4c", 0.4402, 0.25, 0.8976], ["O", "4c", 0.0317, 0.25, 0.296], ["O", "4c", 0.2559, 0.25, 0.9578], ["O", "8d", 0.0108, 0.5922, 0.2107], ["F", "8d", 0.2476, 0.5569, 0.9023]], "relaxed_in": "r²SCAN", "starting_structure": "a measured one from the Crystallography Open Database", "slab": {"atoms": 108, "thickness_A": 26.4, "surface_cell": {"a": 4.65, "b": 8.39, "gamma": 90.0}}}, "ground_state": {"method": "r²SCAN", "program": "dft", "energy_above_hull_meV_per_atom": 0, "magnetic_order": "none"}, "notes_on_the_results": {"notes": ["Relaxing forms new Si–F bonds of 1.56 Å.", "It moves F atoms by up to 2.5 Å, so the values are of a face that has rearranged, and may no longer end as it was cut.", "The face's states suggest that broken Si–O bonds are left dangling, and a face that rebonds can have a far lower energy and other band edges.", "The gap is wider than any in our tests, so the band edges may be off by more than in those.", "Another cut of this face gives 1.71 J/m²."]}, "run_times": {"this_property": ["The learned potential PET-OMat, first guess at the structure, which DFT may not use (36 atoms): 12 s on 4 vCPUs (AMD EPYC).", "The learned potential PET-OMat, screening and relaxations of candidate slabs, 4 runs: from 2.6 min (at most 128 atoms, 1 face) to 12 min (at most 200 atoms, 6 faces) on 16 vCPUs, summing to 29 min.", "r²SCAN relaxation in a fixed cell, 8 runs (8 k-points, cell with vacuum): from 19 s (72 atoms, 5 steps) to 61 s (108 atoms, 5 steps) on 16 vCPUs (Intel Xeon), summing to 5.0 min.", "r²SCAN single point, 12 runs (cell with vacuum): from 11 s (72 atoms, 6 k-points) to 64 s (108 atoms, 15 k-points) on 16 vCPUs (Intel Xeon), summing to 6.3 min.", "r²SCAN single point, 3 runs (36 atoms): from 15 s (40 k-points) to 16 s (45 k-points) on 4 vCPUs (Intel Xeon), summing to 47 s.", "r²SCAN single point with band energies, 4 runs (108 atoms, bands at 22 k-points, cell with vacuum): from 58 s to 2.6 min (both of those: 15 k-points) on 16 vCPUs (Intel Xeon), summing to 6.0 min.", "r²SCAN single point with band energies, 2 runs (36 atoms, bands at 1 k-point): 14 s (16 k-points) and 17 s (45 k-points) on 4 vCPUs (Intel Xeon).", "HSE06 single point, 5 runs: from 10 s (36 atoms, 16 k-points) to 69 s (72 atoms, 6 k-points, cell with vacuum) on 16 vCPUs (Intel Xeon), summing to 4.2 min.", "Together these used 14 vCPU-hours.", "These runs were for 4 cuts of its faces together."]}}